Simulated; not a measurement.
{"formula": "Y6Ge2SbSe3", "space_group": "C2/m", "property": "electric field gradients and quadrupole couplings", "method": {"name": "r²SCAN+rVV10", "program": "dft", "known_error": "In our tests on 74 crystals, 83 quadrupole couplings of various elements lay typically 10% from the measured ones, and within 25% four times in five, though small ones can be far off."}, "notes": ["The gradients are for atoms at rest. Vzz is the tensor's principal value of largest size. A coupling is the size of eQVzz/h, for the isotope's tabulated quadrupole moment Q (Stone, IAEA, INDC(NDS)-0833, 2021). A site's number counts its element's sites in the structure's order.", "Spin–orbit coupling is left out, which can move the gradients at and beside Sb. In our tests it moved some heavy elements' by next to nothing, and Bi's in Bi₂Se₃ by over half."], "caution": "Some of these results are doubtful; see the notes after them.", "structure": {"cell": {"a": 18.12, "b": 4.155, "c": 8.333, "beta": 103.06}, "sites": [["Y", "4i", 0.1702, 0, 0.0992], ["Y", "4i", 0.1708, 0, 0.5759], ["Y", "4i", 0.4942, 0, 0.7406], ["Ge", "4i", 0.333, 0, 0.6656], ["Sb", "2a", 0, 0, 0], ["Se", "2c", 0, 0, 0.5], ["Se", "4i", 0.3354, 0, 0.1664]], "relaxed_in": "r²SCAN+rVV10", "starting_structure": "a calculated one from the Alexandria database"}, "values": {"sites": {"Y1": {"Vzz_1e21_V_per_m2": 0.83, "asymmetry": 0.99}, "Y2": {"Vzz_1e21_V_per_m2": 1.17, "asymmetry": 0.01}, "Y3": {"Vzz_1e21_V_per_m2": -0.83, "asymmetry": 0.7}, "Ge": {"Vzz_1e21_V_per_m2": 0.88, "asymmetry": 0.19, "isotope": "73Ge", "quadrupole_coupling_size_MHz": 4.18, "highest_NQR_line_MHz": 0.695}, "Sb": {"Vzz_1e21_V_per_m2": 2.09, "asymmetry": 0.31, "Vzz_axis": "at 55° to its shortest bond (to Y)", "isotope": "121Sb", "quadrupole_coupling_size_MHz": 27.4, "highest_NQR_line_MHz": 8.08}, "Se1": {"Vzz_1e21_V_per_m2": -2.81, "asymmetry": 0.14}, "Se2": {"Vzz_1e21_V_per_m2": -2.83, "asymmetry": 0.09}}}, "ground_state": {"method": "r²SCAN+rVV10", "program": "dft", "energy_above_hull_meV_per_atom": 22, "magnetic_order": "none"}, "notes_on_the_results": {"notes": ["At Sb, a coarser mesh of k-points changes the gradient by 13%.", "By Löwdin's projections, Sb's p orbital along the axis of Vzz holds 1.34 electrons, and the two across it 1.32 each on average. These counts move charge from anions to cations, so they compare only between sites with like neighbours, and to about 0.03 electron. In our tests an imbalance of under 0.2 electron followed the gradient poorly.", "At Y1, Y2, Y3, Ge, Se1 and Se2, a coarser mesh of k-points may change the gradient by up to a quarter, or by 0.04 × 10²¹ V/m² where it is small.", "Where the asymmetry is near 1, Vzz's sign and axis say little."]}, "run_times": {"this_property": ["r²SCAN+rVV10 single point with electric field gradients, 2 runs (12 atoms): 18 s (288 k-points) and 32 s (648 k-points) on 16 vCPUs (AMD EPYC).", "r²SCAN+rVV10 single point (12 atoms, 288 k-points): 27 s on 16 vCPUs (AMD EPYC).", "Together these used 21 vCPU-minutes."]}}